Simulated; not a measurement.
{"formula": "Pt2AlCrO8", "space_group": "Immm", "property": "magnetic ground state among collinear orders", "method": {"name": "r²SCAN", "program": "dft", "known_error": "On oxides and halides that come out as metals without a U in our tests, it told rightly whether a magnet has a net moment or is an antiferromagnet in 25 of 44, and gave moments to 32 of 38 that have no magnetic order. Its competing phases and elements may have used one too. Put on one zero, their energies agreed within 0.13 meV per atom in nine of ten, but about one magnetic run in fifty ended in another state."}, "notes": ["The moments are spins alone, and a site's is that within a sphere whose radius is about 0.4 of its atom's shortest bond.", "A label such as O1 counts that element's sites, in the structure's order.", "The values with spin–orbit coupling rest on a further run, with no atom moved and the spins started along c. All the others leave it out.", "The polarisation is averaged over about 0.1 eV.", "Moments that are too large can reverse the polarisation's sign, as they do in iron.", "In our tests r²SCAN made most magnetic metals' net moments too large, a few by over half. A weak moment can be several times too large, and even a large one may not be real.", "Without a U, r²SCAN can turn an insulating oxide or halide with moments into a metal."], "caution": "Some of these results are doubtful; see the notes after them.", "values": {"magnetic_order": "ferromagnetic", "kind_of_order_is_decided_in_this_method": false, "net_moment_μB_per_formula_unit": 1.21, "magnetisation_T": 0.12, "site_moments_μB": {"Pt": -0.11, "Cr": 1.67, "O1": -0.05, "O2": -0.08, "O3": -0.07}, "spin_polarisation_at_fermi_level_percent": 62, "with_spin_orbit": {"sizes_of_spin_moments_μB": {"Cr": 1.68}, "net_spin_moment_μB_per_formula_unit": 1.29}, "without_it_on_the_same_k_points": {"sizes_of_spin_moments_μB": {"Cr": 1.68}, "net_spin_moment_μB_per_formula_unit": 1.18}, "list_of_orders": [{"order": "spins opposed in half of the Cr–Cr pairs at 5.38 Å, all at 6.04 Å and none at 6.28 Å", "energy_meV_per_magnetic_atom": -0.2}, {"order": "parallel spins", "energy_meV_per_magnetic_atom": 0}, {"order": "spins opposed in all of the Cr–Cr pairs at 5.38 Å, none at 6.04 Å and none at 6.28 Å", "energy_meV_per_magnetic_atom": 11.2}, {"order": "spins opposed in 1/4 of the Cr–Cr pairs at 5.38 Å, none at 6.04 Å and half at 6.28 Å", "energy_meV_per_magnetic_atom": 14.8}]}, "structure": {"cell": {"a": 6.036, "b": 6.28, "c": 6.328}, "sites": [["Pt", "4e", 0.2486, 0, 0], ["Al", "2c", 0.5, 0.5, 0], ["Cr", "2d", 0.5, 0, 0.5], ["O", "4i", 0, 0, 0.2017], ["O", "4j", 0.5, 0, 0.2013], ["O", "8n", 0.2505, 0.3131, 0]], "relaxed_in": "r²SCAN", "starting_structure": "a calculated one, made by putting other elements into a structure from the Materials Project or the Crystallography Open Database and relaxing it with the learned potential PET-OMat"}, "ground_state": {"method": "r²SCAN", "program": "dft", "energy_above_hull_meV_per_atom": 18}, "notes_on_the_results": {"notes": ["By their coarse meshes of k-points, the list's energies can be several meV off.", "The magnetic order is undecided, since the lowest states are too close to rank with confidence. One of them has opposed spins and no net moment, and the values are for another.", "No state is clearly lower than this one, of those found from 18 collinear starts. The list's distances and energies, per Cr, are from rougher runs with fewer k-points, on the structure relaxed from parallel spins. With the two compared states relaxed and with the full k-points, the best other state lies 0.5 meV per Cr lower. That is so slight that parallel spins are shown by convention. The list leaves out further states, from +43 up.", "It isn't a half-metal: the minority spin has a gap of 1.03 eV, but the Fermi level lies 0.29 eV below it."]}}